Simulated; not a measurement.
{"formula": "CuGa2(SeO3)4", "space_group": "P2_1/c", "property": "relaxed structure and formation energy", "method": {"name": "r²SCAN+rVV10", "program": "dft", "known_error": "On layered crystals in our tests, it missed measured formation enthalpies by 0.08 eV per atom and volumes by 1.9% on average. Its competing phases and elements may have used any of our builds. Put on one zero, their energies agreed within 0.13 meV per atom in nine of ten, but about one magnetic run in fifty ended in another state."}, "notes": ["The hull is built from a list of measured and predicted phases of these elements, in the same method. Most of those were relaxed by a learned potential and then loosely by DFT, which in a few left the potential's cell as it was.", "In our tests the cohesive energies of 22 transition metals missed by 0.4 eV per atom on average, and a compound carries its elements' errors in proportion.", "A label such as Cu1 counts that element's sites, in the structure's order.", "The formation energy is relative to fcc Cu, α-Ga, trigonal Se and O₂ molecules.", "Our list of phases has no other structure of this formula, so none was compared.", "r²SCAN binds monovalent Cu in oxides too weakly against divalent Cu and the metal, by about 0.1 eV for each Cu atom in our test against measurement. So it makes Cu₂O unstable against CuO and Cu, though the real one is stable.", "Without a U, the gap in r²SCAN+rVV10 of a compound with moments on an open d shell can be several times too narrow.", "r²SCAN+rVV10 can choose the wrong magnetic order, or give one to a crystal that really has none."], "caution": "Some of these results are doubtful; see the notes after them.", "structure": {"cell": {"a": 16.795, "b": 4.558, "c": 14.849, "beta": 115.64}, "sites": [["Cu", "2a", 0, 0, 0], ["Cu", "2b", 0.5, 0, 0], ["Ga", "4e", 0.0802, 0.0848, 0.7288], ["Ga", "4e", 0.4177, 0.6082, 0.1513], ["Se", "4e", 0.1082, 0.6111, 0.9032], ["Se", "4e", 0.1814, 0.5683, 0.6612], ["Se", "4e", 0.318, 0.0972, 0.985], ["Se", "4e", 0.3931, 0.1361, 0.2987], ["O", "4e", 0.0112, 0.7587, 0.8984], ["O", "4e", 0.0423, 0.1047, 0.3013], ["O", "4e", 0.0945, 0.7067, 0.1441], ["O", "4e", 0.1269, 0.0956, 0.0482], ["O", "4e", 0.1449, 0.6257, 0.3513], ["O", "4e", 0.18, 0.1856, 0.2456], ["O", "4e", 0.3162, 0.6728, 0.5647], ["O", "4e", 0.3534, 0.0983, 0.7118], ["O", "4e", 0.3706, 0.567, 0.4229], ["O", "4e", 0.4076, 0.195, 0.5578], ["O", "4e", 0.4563, 0.5767, 0.7568], ["O", "4e", 0.4916, 0.2209, 0.887]], "relaxed_in": "r²SCAN+rVV10", "before_relaxation": {"source": "a calculated one from the Materials Project", "space_group": "P2_1/c", "cell": {"a": 17.299, "b": 4.677, "c": 15.185, "beta": 115.49}, "sites": [["Cu", "2a", 0, 0, 0], ["Cu", "2b", 0.5, 0, 0], ["Ga", "4e", 0.0793, 0.077, 0.7272], ["Ga", "4e", 0.4186, 0.5965, 0.1498], ["Se", "4e", 0.1065, 0.6088, 0.9007], ["Se", "4e", 0.1783, 0.5585, 0.6601], ["Se", "4e", 0.3208, 0.081, 0.9859], ["Se", "4e", 0.3947, 0.1293, 0.2975], ["O", "4e", 0.0113, 0.7483, 0.8997], ["O", "4e", 0.0414, 0.1053, 0.3002], ["O", "4e", 0.0936, 0.715, 0.144], ["O", "4e", 0.1244, 0.0983, 0.047], ["O", "4e", 0.1427, 0.6261, 0.3502], ["O", "4e", 0.1775, 0.1954, 0.2437], ["O", "4e", 0.319, 0.6844, 0.5661], ["O", "4e", 0.3563, 0.1043, 0.7121], ["O", "4e", 0.3737, 0.5773, 0.4245], ["O", "4e", 0.4075, 0.2046, 0.5567], ["O", "4e", 0.4574, 0.5842, 0.7575], ["O", "4e", 0.4912, 0.2347, 0.8884]]}}, "values": {"formation_energy_eV_per_atom": -1.178, "energy_above_hull_meV_per_atom": 0, "cohesive_energy_eV_per_atom": 4.08, "band_gap_eV": 1.74, "gap_is_direct": true, "least_direct_gap_eV": 1.74, "density_g_per_cm3": 4.61, "volume_Å3_per_atom": 13.48, "magnetic_order": "antiferromagnetic", "kind_of_order_is_decided_in_this_method": false, "net_moment_μB_per_formula_unit": 0.0, "dimensions_of_bonding": 2, "is_polar": false, "nearest_neighbours_Å": {"Se–O": 1.68, "Ga–O": 1.9, "Cu–O": 1.91}, "neighbours": {"Cu1 and Cu2": "6 O (4 at 1.91 to 1.99 and 2 at 2.44 to 2.50 Å)", "Ga1 and Ga2": "6 O at 1.90 to 2.13 Å [GaO₆ octahedron, uneven bonds, angles 71 to 100°]", "Se1, Se2, Se3 and Se4": "3 O at 1.68 to 1.74 Å [SeO₃ trigonal pyramid]", "O1 and O12": "1 Se at 1.73 to 1.74 Å, 1 Cu at 1.91 to 1.94 Å and 1 Ga at 2.00 to 2.01 Å", "O2 and O11": "1 Se at 1.74 Å and 2 Ga at 2.01 to 2.13 Å", "O3 and O10": "1 Se at 1.71 Å, 1 Ga at 1.91 Å (Se–O–Ga 129 to 131°) and 1 Cu at 2.44 to 2.50 Å", "O4 and O9": "1 Se at 1.70 Å and 1 Cu at 1.98 to 1.99 Å (Se–O–Cu 107 to 108°)", "O5, O6, O7 and O8": "1 Se at 1.68 to 1.72 Å and 1 Ga at 1.90 to 1.92 Å (Se–O–Ga 124 to 128°)"}, "shortest_distances_of_other_pairs_Å": {"Cu–Ga": 3.58, "Ga–Ga": 3.78}, "lowest_mixture_of_other_formulas": [{"formula": "Cu3Ga2(SeO3)6", "space_group": "P2_1/c", "share_of_atoms": 0.509, "formation_energy_eV_per_atom": -1.066, "structure_is_from": "the Materials Project"}, {"formula": "Ga2(SeO3)3", "space_group": "P6_3/m", "share_of_atoms": 0.491, "formation_energy_eV_per_atom": -1.264, "structure_is_by_analogy": true}], "energy_above_that_mixture_meV_per_atom": -15}, "notes_on_the_results": {"notes": ["DFT reaches this structure both by itself and after a learned potential has taken the relaxation's first steps. No distortion of lower symmetry was looked for, except any that an order of spins or orbitals brings, so the crystal may be unstable against one.", "The lowest orders that were compared lie within 1 meV per magnetic atom of each other, so in this method the crystal would order only below about 10 K, if at all, unless other pairs of spins couple more strongly.", "Through its 6 O, each Cu shares edges with 2 Se, and corners with 4 Ga and 2 Se. Through its 6 O, each Ga shares an edge with 1 Se, and corners with 2 Cu, 2 Ga (Ga–O–Ga 132 to 133°) and 4 Se. Through their 3 O, Se1 and Se4 each share an edge with 1 Ga, and corners with 1 Cu and 2 Ga. Through their 3 O, Se2 and Se3 each share an edge with 1 Cu, and corners with 2 Ga.", "The strongest bonds, judged by their lengths, form layers, and the shortest contact between those is Se–O at 2.90 Å.", "The relaxed crystal is itself among the listed phases, one from the Materials Project, and the Materials Project or the COD lists a sample in its space group.", "The magnetic order is undecided, since the lowest states are too close to rank with confidence.", "The gap depends on the order: in r²SCAN+rVV10 and on the same k-points, another state, with a net moment of 0.5 μB per formula unit, has a gap that is 0.07 eV narrower.", "The band gap is direct, at Γ. The conduction bands are as low at the zone-boundary point k = (0.5, 0, −0.5), to within 0.01 eV. Here k is in the reciprocal axes of the conventional cell."]}, "run_times": {"relaxation_and_ground_state": ["The learned potential PET-MAD, first guess at the structure, which DFT may not use (76 atoms): 26 s on 4 vCPUs (AMD EPYC).", "r²SCAN+rVV10 single point, 24 runs: from 13 s (76 atoms, 15 k-points, light settings) to 1.7 min (152 atoms, 8 k-points, spin-polarised, light settings) on 16 vCPUs (AMD EPYC), summing to 20 min.", "r²SCAN+rVV10 relaxation, 5 runs (76 atoms, spin-polarised): from 75 s (15 k-points, 8 steps) to 2.5 min (48 k-points, 2 steps) on 16 vCPUs (AMD EPYC), summing to 9.3 min.", "r²SCAN+rVV10 single point with band energies, 2 runs (76 atoms, 48 k-points, spin-polarised): 2.7 min (bands at 36 k-points) and 4.0 min (bands at 57 k-points) on 16 vCPUs (AMD EPYC).", "Together these used 9.6 vCPU-hours."]}}